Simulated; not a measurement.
{"formula": "NiO", "space_group": "Fm-3m", "property": "a magnetic insulator's quasiparticle gap, and each spin's band edges", "method": {"name": "spin-polarised G₀W₀, starting from the crystal as relaxed in r²SCAN+U (U = 2.4 eV on Ni)", "program": "VASP 6.6.1; our DFT code", "settings": {"start": "HSE06"}, "as_run": ["G₀W₀ from HSE06, by VASP, on its structure and magnetic order from r²SCAN+U, with the screening's full dependence on frequency and without spin–orbit coupling or phonons. The d orbitals of Ni are filled as in the ground state, but neither HSE06 nor G₀W₀ has a U.", "The shifts are those of like states in self-consistent r²SCAN+U, at the edges' k-points and others near them in energy. That run has a U of 4 eV, starts from the collinear filling of the d orbitals, and tries no other."], "by_quantity": ["band gap, least direct gap: G₀W₀ from HSE06", "band gap: G₀W₀ from HSE06 with spin–orbit coupling"], "spin_orbit_shift_from": {"band gap": "r²SCAN+U"}, "in_general": "One step of many-body perturbation theory corrects each spin's band edges, in the ground state's magnetic order. Multiplets and phonons are left out, as is spin–orbit coupling unless named. Against 15 magnets' measured, mostly optical gaps, G₀W₀ from r²SCAN missed by 0.35 eV on average. From HSE06 it was near for Mn²⁺, and otherwise 0.8–1.8 eV too wide. In one more, nearly gapless in r²SCAN, both were far too narrow. VASP calculates every self-energy. Our own scripts extrapolate its results in mesh and basis, carry the basis's effect from state to state by a fit, interpolate between k-points, and add spin–orbit shifts from r²SCAN+U, or else PBEsol+U.", "caveats": ["In tests on several magnets, a second GW code with other pseudopotentials gave gaps up to 0.6 eV wider or narrower, which the stated numerical error doesn't cover."]}, "notes": ["G₀W₀ from HSE06, by VASP, on its structure and magnetic order from r²SCAN+U, with the screening's full dependence on frequency and without spin–orbit coupling or phonons. The d orbitals of Ni are filled as in the ground state, but neither HSE06 nor G₀W₀ has a U."], "caution": "Some of these results are doubtful; see the notes after them.", "structure": {"cell": {"a": 4.183}, "sites": [["Ni", "4a", 0, 0, 0], ["O", "4b", 0.5, 0.5, 0.5]], "relaxed_in": "r²SCAN+U (U = 2.4 eV on Ni)", "starting_structure": "a measured one from the Crystallography Open Database"}, "values": {"band_gap_by_G₀W₀_from_HSE06_in_eV": 5.0, "least_direct_gap_within_one_spin_by_G₀W₀_from_HSE06_in_eV": 5.37, "splitting_of_the_conduction_edge_between_the_spins_by_G₀W₀_from_HSE06_in_eV": 0, "splitting_of_the_valence_edge_between_the_spins_by_G₀W₀_from_HSE06_in_eV": 0, "edges_in_opposite_spins_by_G₀W₀_from_HSE06": false, "band_gap_of_the_HSE06_run_from_which_G₀W₀_starts_in_eV": 4.45, "margin_from_the_conduction_edge_up_to_the_lowest_empty_d_level_by_G₀W₀_from_HSE06_in_eV": 0.55, "band_gap_by_G₀W₀_from_HSE06_with_spin–orbit_coupling_in_eV": 5.0, "splitting_of_the_conduction_edge_between_the_spins_by_G₀W₀_from_HSE06_with_spin–orbit_coupling_in_eV": 0, "margin_from_the_conduction_edge_up_to_the_lowest_empty_d_level_by_G₀W₀_from_HSE06_with_spin–orbit_coupling_in_eV": 0.55}, "notes_on_the_results": {"notes": ["Band gap by G₀W₀: 5.00 eV, indirect. The least direct gap is 5.37 eV. That is in the zone of the magnetic cell, which is twice as large as the crystal's primitive cell and folds its bands. In r²SCAN+U the conduction-band bottom lies elsewhere.", "By their charge within the atoms' spheres, at the nearest k-points that were calculated, the states at the top are 56% O p and 32% Ni d, and those at the bottom 27% O s and 24% Ni s. At the k-points that were calculated, the lowest empty level with 35% or more of its charge in d orbitals lies 0.55 eV above the bottom. It has 76% in them, with most on Ni. In HSE06 that margin is 0.16 eV. In these runs HSE06's own gap is 4.45 eV. The electrons' permittivity ε∞, in the RPA on HSE06's orbitals, is 4.4 on the finest mesh. The quasiparticles' weights Z are 0.78 at the top and 0.84 at the bottom.", "Convergence: meshes of 16, 32 and 64 k-points, with the screening and the empty bands cut off at 100 eV, put the two edge states 4.63 eV apart. Extrapolating the mesh changes that by 0.00 eV, and extrapolating the basis by +0.38 eV. These steps are numerical, and only their sum is G₀W₀'s gap. The basis's effect was found by G₀W₀ from r²SCAN+U on a coarse mesh, with cutoffs of up to 400 eV, and carried to these states by a fit on their orbitals. The gap's numerical error is about ±0.13 eV, mostly from the basis.", "With spin–orbit coupling and the spins along c, the gap is 5.00 eV and the lowest empty d level lies 0.55 eV above the bottom. The shifts are those of like states in self-consistent r²SCAN+U, at the edges' k-points and others near them in energy. That run has a U of 4 eV, starts from the collinear filling of the d orbitals, and tries no other."], "on_the_method": {"caveats": ["Its least direct gap is in the zone of its magnetic cell, which is larger than the crystal's primitive cell and folds its bands, so an indirect gap can appear direct.", "The gap's numerical error is about ±0.13 eV, mostly from the basis."], "uncertainty_of_the_calculation": {"band gap": "0.13 eV"}}}, "run_times": {"this_calculation": ["Our DFT code, r²SCAN+U single point with band energies (4 atoms, 1,323 k-points, bands at 10 k-points, spin-polarised): 27 s on 4 vCPUs (Intel Xeon)."]}}